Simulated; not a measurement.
{"formula": "Rb2CuCr4O14·2H2O", "space_group": "P-1", "property": "orbital make-up of the electronic states", "method": {"name": "r²SCAN+U (U = 3 eV on Cu and 1 eV on Cr), with Löwdin's projections of the states", "program": "our DFT code", "known_error": "In our tests on eleven compounds of Cr to Ni, VASP's U, which acts on other orbitals than our DFT code's, gave the d states 1 to 9 points more of the valence edge, in one made the lowest empty state another band's, and moved the d states' centre up by up to 0.4 eV and the anion's p down by up to 0.6 in the five where those were compared, while another choice of orbitals often changes a share by 10 to 60% of itself."}, "notes": ["Our DFT code projects the states on free atoms' orbitals, made orthogonal by Löwdin's method, and our own script averages over energy, so counts and shares are approximate.", "A shell's centre is the mean energy of the middle 80% of its filled states, over all its element's atoms, and its marks are the means around their 10% and 90% points. Its count includes its share of the bonds, so a formally empty shell has one too.", "What a shell has below the lowest energy that is counted, as in the 2s bands of N, O and F, is left out, so its count can be short.", "Energies are from the valence-band top, and states are counted down to −12 eV, or −17 for Rb 4p. A shell may have gaps between its marks, so its centre is a mean and needn't be a level. Weight in a distant band can pull a mark far out, and the centre too.", "The U lowers the filled states of the shell that it acts on and raises the empty ones, so these figures depend on its size.", "The shares of the highest filled and the lowest empty state are means over any states that are degenerate with them. Those within 0.3 eV can differ, since a flatter band nearby can outweigh that state.", "The rest of the states lies in shells that aren't named, such as most elements' outer s, or in no orbital, as between the atoms. Most metals' empty p shells aren't projected on, so their neighbours' counts and shares take in part of that weight.", "These states are calculated without spin–orbit coupling, which would split Rb 4p.", "The remaining notes are on the crystal's structure and ground state.", "In our tests on ten oxides and oxychlorides of divalent Cu, the gap in r²SCAN with a U missed measured ones by 0.4 eV on average, and was from 1.0 too narrow to 0.4 too wide.", "r²SCAN+U can choose the wrong magnetic order, or give one to a crystal that really has none."], "caution": "The crystal's structure or ground state is in some doubt; see the notes after the results.", "structure": {"cell": {"a": 7.734, "b": 7.742, "c": 7.477, "alpha": 92.31, "beta": 89.76, "gamma": 121.58}, "sites": [["Rb", "2i", 0.2102, 0.72, 0.6767], ["Cu", "1a", 0, 0, 0], ["Cr", "2i", 0.3138, 0.5671, 0.1615], ["Cr", "2i", 0.2722, 0.2254, 0.6251], ["O", "2i", 0.151, 0.3428, 0.0823], ["O", "2i", 0.1315, 0.2982, 0.5465], ["O", "2i", 0.2059, 0.6416, 0.3001], ["O", "2i", 0.2227, 1.0005, 0.1188], ["O", "2i", 0.1562, 0.0596, 0.7801], ["O", "2i", 0.4136, 0.7252, 1.0035], ["O", "2i", 0.3381, 0.1207, 0.471], ["O", "2i", 0.5121, 0.5627, 0.2773], ["H", "2i", 0.2371, 0.0286, 0.2486], ["H", "2i", 0.3542, 0.1011, 0.0689]], "relaxed_in": "r²SCAN+U (U = 3 eV on Cu and 1 eV on Cr)", "starting_structure": "a measured one from the Crystallography Open Database"}, "values": {"filled_shells": {"Rb 4p": {"electrons_per_atom": 6.0, "centre_eV": -8.0, "lower_mark_eV": -8.1, "upper_mark_eV": -7.9}, "Cu 3d": {"electrons_per_atom": 9.1, "centre_eV": -2.87, "lower_mark_eV": -5.0, "upper_mark_eV": -0.7}, "Cr 3d": {"electrons_per_atom": 3.9, "centre_eV": -3.55, "lower_mark_eV": -4.5, "upper_mark_eV": -2.4}, "O 2p": {"electrons_per_atom": 4.7, "centre_eV": -2.24, "lower_mark_eV": -4.9, "upper_mark_eV": -0.4}, "H 1s": {"electrons_per_atom": 0.3, "centre_eV": -6.82, "lower_mark_eV": -7.4, "upper_mark_eV": -4.0}}, "shares_within_0.3_eV_of_the_valence_band_top_percent": {"O 2p": 89, "Cu 3d": 8, "Cr 3d": 1, "the rest": 2}, "shares_within_0.3_eV_of_the_conduction_band_bottom_percent": {"Cu 3d": 40, "Cr 3d": 28, "O 2p": 25, "the rest": 7}, "shares_of_the_highest_filled_state_percent": {"O 2p": 92, "Cu 3d": 6, "Cr 3d": 1, "the rest": 1}, "shares_of_the_lowest_empty_state_percent": {"Cu 3d": 35, "Cr 3d": 32, "O 2p": 26, "the rest": 7}, "other_spins_edge_below_the_valence_band_top_eV": 0.04, "other_spins_edge_above_the_conduction_band_bottom_eV": 0.3, "top_and_bottom_have_opposite_spins": true}, "ground_state": {"method": "r²SCAN+U", "program": "our DFT code", "energy_above_hull_meV_per_atom": 6, "magnetic_order": "ferromagnetic", "kind_of_order_is_decided_in_this_method": false}, "notes_on_the_results": {"notes": ["The highest energy at which Rb 4p holds most of the states is −7.90 eV, and the next band begins 0.50 eV above that.", "The remaining notes are on the crystal's structure and ground state.", "The crystal's relaxation moved far from the starting structure.", "Its cell's a ends 6% longer than in the measured structure from which it began, which is beyond the usual error.", "The magnetic order is undecided, since the lowest states are too close to rank with confidence. The spins lie 7.5 Å or more apart and hardly couple, so they would be paramagnetic at all but the lowest temperatures.", "The electrons with a U may settle in several states, and this is the lowest that a search found in this cell."]}, "run_times": {"this_property": ["Our DFT code, r²SCAN+U single point with density of states (27 atoms, 4×4×4 k-mesh, 576-point k-mesh for the density of states, spin-polarised): 3.5 min on 16 vCPUs (AMD EPYC)."]}}